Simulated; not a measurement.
{"series": "Liners between Ru(0001) and NiAl(110)", "what_changes": "the liner, which is one sheet, a film of about 1 nm, or a few such films", "about": "These values are gathered from the members' own records, and the series may have further members that aren't given here. A pair of members is compared in the methods that have both. The methods disagree on it if two put it in opposite orders, each by more than any stated margin, and it's otherwise too close to tell if one is within that margin. Signs are counted likewise. A percentage is null where the mean size is within the margin. Agreement between methods doesn't show that they're right.", "quantities": [{"quantity": "the specific resistance at 300 K, in fΩ m²", "methods_and_checks": ["Landauer transmission at zero bias between perfect leads, by plane-wave DFT, with every method on one structure. The value is 1/G − (1/G₁ + 1/G₂)/2, where G₁ and G₂ are the ballistic conductances of the two leads alone. This method missed its lab check. On sharp joins of 27 pairs of elemental metals, the main method differed from the resistances measured in cold, mostly sputtered multilayers by a factor of 1.8 on average, with 16 too high, and several off by over threefold. A magnet counted by a quarter of the sum of its two spins' resistances. Without the 4 pairs that mix most in those samples the mean factor was 1.6. Where two pairs' measurements differ by over 75%, it ordered them rightly 83% of the time. Through a layer of h-BN it was many orders of magnitude under the one measurement, whose transferred sheet may not have been in clean contact. We found no usable measurement for a conducting liner, a residue or a compound's join."], "members": [{"member": "4 atomic planes of Ta(110)", "note": "15:12:8 cells of Ru:Ta:NiAl, with their closest rows 4° apart and strains of up to 2.5%.", "r²SCAN": 2.05, "PBEsol": 1.97, "LAK": 2.2}, {"member": "one sheet of graphene", "note": "15:18:8 cells of Ru:C:NiAl, with their closest rows (zigzag in the sheet) 18° and 19° apart and strains of up to 2.6%.", "r²SCAN": 6.44, "PBEsol": 5.48, "LAK": 7.37}], "agreement": {"margin": 0.02, "all methods": {"on_each_member's_sign": {"agree": 2, "disagree": 0}, "on_each_pair's_order": {"agree": 1, "disagree": 0}}, "PBEsol against r²SCAN": {"on_each_member's_sign": {"agree": 2, "disagree": 0}, "on_each_pair's_order": {"agree": 1, "disagree": 0}, "mean_difference": -0.52, "mean_absolute_difference_as_percent_of_the_mean_size": 12.2, "mean_absolute_difference_in_changes_between_members_as_percent_of_their_mean_size": 20.0}, "LAK against r²SCAN": {"on_each_member's_sign": {"agree": 2, "disagree": 0}, "on_each_pair's_order": {"agree": 1, "disagree": 0}, "mean_difference": 0.54, "mean_absolute_difference_as_percent_of_the_mean_size": 12.7, "mean_absolute_difference_in_changes_between_members_as_percent_of_their_mean_size": 17.8}}}, {"quantity": "the work of adhesion (the least, where several interfaces were parted), in J/m²", "methods_and_checks": ["Plane-wave DFT, at 0 K, with the other methods as single points. Works of adhesion missed our lab check, on 12 similar pairs, nearly all with Cu. Clean cells at 0 K differed from the measurements, most of which were made hot, by 99% of their size on average (10 too high)."], "members": [{"member": "4 atomic planes of Ta(110)", "note": "15:12:8 cells of Ru:Ta:NiAl, with their closest rows 4° apart and strains of up to 2.5%.", "r²SCAN": 3.62, "PBEsol": 3.68, "RPBE": 3.02}, {"member": "one sheet of graphene", "note": "15:18:8 cells of Ru:C:NiAl, with their closest rows (zigzag in the sheet) 18° and 19° apart and strains of up to 2.6%.", "r²SCAN+rVV10": 0.54, "rev-vdW-DF2": 0.47, "vdW-DF-cx": 0.53}]}]}